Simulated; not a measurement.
{"fragment": "ScCl", "formula": "ScCl", "covered_by": "N*, 14 in the cell, or 12.1 a nm²", "face": "Al₃Sc(111)", "about": "Part of a network of reactions for the thermal atomic layer deposition of Al3Sc on itself. The slab was cut from the crystal at rev-vdW-DF2's lattice (a = 4.094 Å), and is 7.3 Å thick, with its lowest 50% of atoms held and Al and Sc outermost. In rev-vdW-DF2 it had the lowest surface energy of 9 endings of 5 low-index faces that aren't polar, each in its smallest cell, at chemical potentials midway between those of the film's equilibria with its two neighbouring solids. In rev-vdW-DF2's tests of this slab with Cl, CO and an adatom, a finer k-mesh than the energies' moved an energy of adsorption by up to 0.03 eV (2.3%), a wider cell (where the site was the same) by 0.04 eV (2.8%), and more held layers by 0.11 eV (7.6%), where the percentages are of those energies' mean size.", "method": "Plane-wave PAW DFT in our DFT code. rev-vdW-DF2 made the structures and vibrations, from starts that learned potentials proposed, and r²SCAN+rVV10, optB88-vdW and RPBE are single points on those structures. optB88-vdW is close kin to rev-vdW-DF2, so their agreement shows little. RPBE has no dispersion, so it binds large fragments too weakly, to the slab and to each other. A star marks what is adsorbed. Energies are electronic, with no zero-point energy unless they say so. PET-MAD ran with D3 dispersion. The slab is Al48Sc16, with its lowest 32 atoms held, in a cell of 1.16 nm² by 25 Å, with a dipole correction. Its k-mesh is 2×2 shifted for structures and 3×3 shifted for energies, which are extrapolated from a Gaussian smearing of 0.2 eV. Each energy had a search for lower electronic states. rev-vdW-DF2's also tested for a magnet, and the other methods have spin only where it found one. In a bond or a structure the slab's atoms are marked (s) and the layer's (l), and z is from the slab's highest atom under the layer alone. Atoms count as bonded within 1.22 times the sum of their covalent radii plus 0.1 Å, and hollows of different stacking aren't told apart. Wavenumbers are with the slab held still, so by the reduced mass the stretch of a bond to one of its atoms is too low, by up to about half where that atom is much the lighter. The layer is held still too, so the stretch of a heavy atom's bond to one of its light atoms can be several times too low. The layer's copies are spectators, and whatever the equation names is added to them. Every structure has that same count, which stay whole on the slab but are arranged anew, and its energy is taken against the layer alone, as its own search arranged it, which needn't be the lowest way. What is added can squeeze the spectators into the rest of a small cell, which can cost more than on a wide face at this coverage. Only a metal atom that is added, bare or in a complex, may bond to spectators, and not if one of its ligands is their like. Any other bond to one counts as another species, and so as another step. Whether such a layer would form, or last at a process's temperature, isn't tested here.", "the_layer_alone_in_rev-vdW-DF2": {"copies_by_their_bonds": {"N to 2 Al and 1 Sc": 7, "N to 3 Al and 1 Sc": 4, "N to 3 Al and 2 Sc": 2, "N to 3 Al": 1}, "copies_under_a_slab_atom": 6, "it_rebuilds_the_face": "It moves atoms of the slab by up to about 1.8 Å."}, "known_errors": ["Against 9 binding energies of H, O and small molecules on Ru, Rh and Ir, derived from measurements, the mean absolute error was 0.33 eV (29% of the mean size) in rev-vdW-DF2, 0.49 (43%) in r²SCAN+rVV10, 0.33 (29%) in optB88-vdW and 0.29 (25%) in RPBE. In rev-vdW-DF2, all of them were too strong. RPBE's error is mostly that of NH₃ and two alkanes, which it binds too weakly or not at all. In rev-vdW-DF2, 7 differences between them of over 0.2 eV (0.61 on average) were 25% off, and 100% had the right sign. So rev-vdW-DF2 missed our pass mark (0.2 eV and 25%, with differences under 50% off and 85% right in sign). Trends between faces are barely tested. No measured case had a halogen, a precursor or a large ligand, or was on Mo or a compound.", "In all 26 whole reactions that were checked against tabulated enthalpies (of metal halides, carbonyls and RuO₄), all four methods put the way from the gaseous precursor to the film too far uphill, by a mean 1.6 to 1.9 eV a molecule (47% to 57% of the mean size). Their spread doesn't show this error, and how it's shared among the steps is unknown.", "That check is of clean faces. Among spectators only two values were checked, water's binding among O on Ru and CO's barrier to burning among O on Rh (with 0.44 of a layer, against the measured 0.5), and the mean absolute error was 0.18 eV (20% of the mean size) in rev-vdW-DF2, 0.33 (37%) in r²SCAN+rVV10, 0.18 (21%) in optB88-vdW and 0.27 (30%) in RPBE. These are too few for a pass.", "A lower arrangement may exist. A fragment that is no step's reactant has seldom had such a start.", "Of 161 random states and tops on covered faces, a search twice as long from another seed found one lower by over 0.1 eV for 29 (18%), by 1.12 eV at most, and only a higher one for 25. It found one for 1 of the 2 that had none.", "In 14 random cases with no spin in the narrower cells, VASP's r²SCAN+rVV10 gave the saddles' heights over their two ends within 0.008 eV of this program's on average (1.0% of their mean size), and 0.04 eV at worst."], "search": "The learned potential PET-MAD relaxed 64 starts, and then 48 changes to the lowest. Some were set aside, as two spectators came within bonding distance (2 starts); one of the slab's atoms left its site (1 start). Another learned potential relaxed the lowest again. DFT relaxed 3 of the proposed structures.", "reaction": "Sc(solid) + HCl(g) → ScCl* + 0.5 H2(g)", "its_energy_eV": {"covered": {"rev-vdW-DF2": -5.0, "r²SCAN+rVV10": -5.41, "optB88-vdW": -5.07, "RPBE": -4.87, "range": "0.54 eV, 11% of their mean size (0.41 eV without RPBE)", "signs": "agree"}, "clean": {"rev-vdW-DF2": -2.3, "r²SCAN+rVV10": -2.48, "optB88-vdW": -2.38, "RPBE": -1.98}}, "rise_from_the_clean_face_eV": {"rev-vdW-DF2": -2.7, "r²SCAN+rVV10": -2.93, "optB88-vdW": -2.69, "RPBE": -2.9, "range": "0.24 eV, 9% of their mean size (0.24 eV without RPBE)", "signs": "agree"}, "in_rev-vdW-DF2": {"bonded": "Sc to 3 Al and 1 Sc; Cl to 1 Al; Sc to a spectator's N (×3)", "bonded_on_the_clean_face": "Sc to 3 Al and 1 Sc; Cl to 1 Sc", "bonds_to_the_slab_Å": {"Sc1–Sc(s)": [2.75], "Sc1–Al(s)": [3.0, 3.35, 3.42], "Cl2–Al(s)": [2.45]}, "own_bonds_Å": {"Sc1–Cl2": 2.53}, "bader_charge_e": "not given, as its basins were doubtful", "work_function_eV": {"the_layer_alone": 4.31, "with_it": 4.02}, "wavenumbers_cm-1": "81 124 216 248 300 374", "to_the_nearest_spectators_Å": ["Sc1–N(l) 2.02", "Sc1–N(l) 2.06", "Sc1–N(l) 2.09"], "structure_Å": "Sc1 0.00 0.00 0.86; Cl2 2.00 -0.35 2.36; Sc(s) -0.12 0.76 -1.79; Al(s) 2.91 0.29 0.17; Al(s) 1.45 2.96 0.26; Al(s) -1.37 -2.00 -1.55; N(l) 1.32 -0.32 -0.64; N(l) -1.48 -0.54 -0.47; N(l) -0.10 1.96 0.13"}, "notes_on_the_results": {"doubts": ["ScCl*, with the layer, moves an atom of the slab by about 2.01 Å, so it doesn't simply lie on the face as that was cut."]}, "run_times": ["a search for a fragment's layers with the learned potential PET-MAD (84 atoms): 2,096 s on 16 vCPUs (AMD EPYC).", "anneals by molecular dynamics, and relaxations with a learned potential, and not DFT (78 atoms): 78 s on one shared H100.", "relaxations with a learned potential, and not DFT, 2 runs (78 to 80 atoms): 1 s each on one shared H100.", "rev-vdW-DF2 relaxation of a slab in our DFT code, 8 runs (78 to 80 atoms): 49 to 156 s each on 16 vCPUs (AMD EPYC, Intel Xeon).", "rev-vdW-DF2 single point on a slab in our DFT code, with a search for lower electronic states, 5 runs (78 to 80 atoms): 13 to 228 s each on 16 vCPUs (AMD EPYC).", "a search for a fragment's poses with the learned potential PET-MAD (66 atoms): 117 s on 16 vCPUs (AMD EPYC).", "a search for a fragment's poses among spectators with the learned potential PET-MAD (80 atoms): 442 s on 16 vCPUs (AMD EPYC).", "r²SCAN+rVV10 single point on a slab in our DFT code, with a search for lower electronic states, 2 runs (78 to 80 atoms): 89 to 238 s each on 16 vCPUs (AMD EPYC, Intel Xeon).", "optB88-vdW single point on a slab in our DFT code, with a search for lower electronic states, 2 runs (78 to 80 atoms): 51 to 77 s each on 16 vCPUs (Intel Xeon).", "RPBE single point on a slab in our DFT code, with a search for lower electronic states, 2 runs (78 to 80 atoms): 22 to 82 s each on 16 vCPUs (AMD EPYC, Intel Xeon).", "rev-vdW-DF2 force constants of an adsorbate by finite differences in our DFT code (80 atoms): 188 s on 16 vCPUs (Intel Xeon)."]}